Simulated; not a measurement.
{"formula": "US2Cl2", "space_group": "C2/m", "property": "effective masses", "method": {"name": "r²SCAN+rVV10 without spin–orbit coupling or phonons, as the bare bands' conductivity masses, averaged over each edge's carriers at 300 K", "program": "The DFT code and BoltzTraP2 26.3.1"}, "notes": ["The layers lie in the ab plane.", "A carrier's mass is the harmonic mean over directions.", "The distance to the next band is the least at one k-point, among the states within 0.1 eV of the edge.", "The moments are held in their order, which a real crystal may have lost at 300 K. Another order, even of nearly the same energy, can halve or double a heavy mass.", "Values are capped at 50 mₑ. A heavier mass is only rough, and the interpolation's noise can make it far too light.", "In reality an actinide's 5f bands are much changed by spin–orbit coupling and by correlation, which are left out, so the figures for any edge that is made of them are only a rough guide.", "The remaining notes are on the crystal's structure and ground state.", "A partly filled 5f shell has several states in r²SCAN, and a calculation can end in one that is up to 0.1 eV per atom above the lowest, with another gap and another ranking of the magnetic orders.", "The ground state's moments on uranium are the spins alone, without the orbital moments that spin–orbit coupling brings. The real moments on uranium, and their order, may be quite different, or they may vanish.", "r²SCAN puts the filled 5f levels of uranium too high and the empty ones too low, so the real gap may be much wider than r²SCAN's, as it was by 1.5 to 2 eV in our tests of three dioxides.", "r²SCAN+rVV10 can choose the wrong magnetic order, or give one to a crystal that really has none."], "caution": "Some of these results are doubtful; see the notes after them.", "structure": {"cell": {"a": 6.775, "b": 12.697, "c": 6.672, "beta": 112.14}, "sites": [["U", "4g", 0, 0.1467, 0], ["S", "4i", 0.1406, 0, 0.3308], ["S", "4i", 0.3265, 0, 0.1471], ["Cl", "8j", 0.2322, 0.2046, 0.7516]], "relaxed_in": "r²SCAN+rVV10", "starting_structure": "a calculated one, made by putting other elements into a structure from the Materials Project or the Crystallography Open Database and relaxing it with the learned potential PET-OMat"}, "values": {"electron_mass_mₑ": 14, "electron_masses_by_direction_mₑ": {"at 13° from [101]": 6.3, "at 14° from [10−1]": 20, "along b": "over 50"}, "electron_mass_within_layers_mₑ": 18, "electron_density_of_states_mass_mₑ": 9.2, "effective_density_of_conduction_states_at_300_K_per_cm3": 7.1e+20, "distance_to_the_next_conduction_band_of_its_spin_eV": 0.0, "hole_mass_mₑ": "over 50", "hole_masses_by_direction_mₑ": {"at 6° from a": 39, "at 6° from the normal to the ab plane": "over 50", "along b": "over 50"}, "hole_mass_within_layers_mₑ": "over 50", "hole_density_of_states_mass_mₑ": 28, "effective_density_of_valence_states_at_300_K_per_cm3": 3.8e+21, "distance_to_the_next_valence_band_of_its_spin_eV": 0.0}, "ground_state": {"method": "r²SCAN+rVV10", "program": "dft", "energy_above_hull_meV_per_atom": 0, "magnetic_order": "antiferromagnetic"}, "notes_on_the_results": {"notes": ["Electrons: 6.28 mₑ at 13° from [101], 19.9 at 14° from [10−1] and 200 along b, with a harmonic mean of 14.0. Within the layers the mass runs from 9.20 mₑ along a to 200 along b, with a harmonic mean of 17.6, or 15.5 with the heavier counted as 50. Their density-of-states mass, with all bands and valleys, is 9.25 mₑ. At the edge's own wavevector, the next band of its spin lies 0.16 eV higher. Among the states within 0.1 eV of the edge, that vertical distance falls to zero.", "Holes: 38.8 mₑ at 6° from a, 150 at 6° from the normal to the ab plane and 1500 along b, with a harmonic mean of 90. Within the layers the mass runs from 39.1 mₑ along a to 1500 along b, with a harmonic mean of 76, or 43.9 with the heavier counted as 50. Their density-of-states mass, with all bands and valleys, is 28.3 mₑ. At the edge's own wavevector, the next band of its spin lies 0.03 eV lower. Among the states within 0.1 eV of the edge, that vertical distance falls to zero.", "The gap of these bands, 1.00 eV, is well under HSE06's, 2.57, so their edges may be other states than the real ones, or have other shapes.", "The magnetic cell is twice as large as the crystal's primitive cell. That folds the bands, so the next band can be the same one, brought from another wavevector.", "A check of the slopes at some points suggests that the interpolation makes the holes about 8% too heavy."], "on_the_method": {"known_error": "We have no test on magnets or on bands as narrow as its electrons' and holes', whose masses depend strongly on the functional, and whose real carriers often hop as small polarons."}}, "run_times": {"this_property": ["r²SCAN+rVV10 single point with band energies, 5 runs (20 atoms, 90 k-points, spin-polarised): from 38 s (bands at 1 k-point) to 3.2 min (bands at 320 k-points) on 16 vCPUs, summing to 8.0 min.", "BoltzTraP2, band interpolation and Boltzmann transport (20 atoms, 16 bands, 102 irreducible k-points): 6 s on 4 vCPUs (AMD EPYC).", "Together these used 2.1 vCPU-hours."]}}